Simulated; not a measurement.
{"formula": "K5LiBi2", "space_group": "P6_3/mmc", "property": "relaxed structure and formation energy", "method": {"name": "r²SCAN+rVV10", "program": "dft"}, "notes": ["A learned potential took the relaxation's first steps, and DFT finished it. No distortion of lower symmetry was looked for, except any that an order of spins or orbitals brings, so the crystal may be unstable against one.", "The values with spin–orbit coupling rest on a further run, with no atom moved. All the others leave it out.", "The hull is built from a list of measured and predicted phases of these elements, in the same method. Most of those were relaxed by a learned potential and then loosely by DFT, which in a few left the potential's cell as it was.", "Without spin–orbit coupling, which lowers free atoms of Tl, Pb, Bi and Po, the cohesive energy is too high.", "A label such as K1 counts that element's sites, in the structure's order.", "The formation energy is relative to bcc K, bcc Li and rhombohedral Bi.", "Our list of phases has no other structure of this formula, so none was compared.", "Its two gaps alone don't show whether spin–orbit coupling has inverted the bands.", "Without spin–orbit coupling, the gap in r²SCAN+rVV10 of a compound of Pb, Bi or Po can be far wider than the real one, as it is in PbTe and Bi₂Te₃.", "With spin–orbit coupling a gap in r²SCAN+rVV10 is usually too narrow, unless the bands are inverted, so it needn't be nearer the real one than the gap without."], "caution": "Some of these results are doubtful; see the notes after them.", "values": {"formation_energy_eV_per_atom": -0.507, "energy_above_hull_meV_per_atom": 23, "cohesive_energy_eV_per_atom": 1.92, "band_gap_eV": 0.43, "gap_is_direct": false, "least_direct_gap_eV": 0.47, "density_g_per_cm3": 3.07, "volume_Å3_per_atom": 41.88, "magnetic_order": "none", "formation_energy_with_spin_orbit_eV_per_atom": -0.5, "band_gap_with_spin_orbit_eV": 0.06, "least_direct_gap_with_spin_orbit_eV": 0.06, "dimensions_of_bonding": 3, "is_polar": false, "nearest_neighbours_Å": {"Li–Bi": 2.65, "K–Li": 3.53, "K–Bi": 3.54}, "neighbours": {"K1": "3 Li at 3.53 Å and 8 K (2 at 4.10 and 6 at 4.26 Å)", "K2": "3 Bi at 3.54 Å, 6 K (3 at 3.93 and 3 at 4.26 Å) and 3 Li at 4.26 Å", "K3": "4 Bi (1 at 3.59 and 3 at 3.82 Å) and 7 K (3 at 3.93, 1 at 4.10 and 3 at 4.13 Å)", "Li": "2 Bi at 2.65 Å (180° apart) and 3 K at 3.53 Å", "Bi": "1 Li at 2.65 Å and 7 K (3 at 3.54, 1 at 3.59 and 3 at 3.82 Å) [3 more K at 4.42 Å]"}, "lowest_mixture_of_other_formulas": [{"formula": "K3Bi", "space_group": "P6_3/mmc", "share_of_atoms": 0.75, "formation_energy_eV_per_atom": -0.507, "structure_is_from": "the Materials Project"}, {"formula": "KLi2Bi", "space_group": "Pmmn", "share_of_atoms": 0.25, "formation_energy_eV_per_atom": -0.599, "structure_is_by_analogy": true}], "energy_above_that_mixture_meV_per_atom": 23}, "structure": {"cell": {"a": 6.117, "c": 20.677}, "sites": [["K", "2c", "1/3", "2/3", 0.25], ["K", "4e", 0, 0, 0.1349], ["K", "4f", "1/3", "2/3", 0.0517], ["Li", "2d", "1/3", "2/3", 0.75], ["Bi", "4f", "1/3", "2/3", 0.6218]], "relaxed_in": "r²SCAN+rVV10", "before_relaxation": {"source": "a calculated one from the Alexandria database", "space_group": "P6_3/mmc", "cell": {"a": 6.2, "c": 21.038}, "sites": [["K", "2c", "1/3", "2/3", 0.25], ["K", "4e", 0, 0, 0.137], ["K", "4f", "1/3", "2/3", 0.0512], ["Li", "2d", "1/3", "2/3", 0.75], ["Bi", "4f", "1/3", "2/3", 0.6221]]}}, "notes_on_the_results": {"notes": ["With a gap as narrow as this crystal's, r²SCAN+rVV10 can put the wrong valley lowest, as it does in Ge.", "The relaxed crystal is itself among the listed phases, one from Alexandria.", "No moments survive from a start with parallel spins.", "The band gap is indirect, from M to Γ. The least direct gap lies at Γ."], "on_the_method": {"known_error": "On compounds with a large volume per atom in our tests, it missed measured formation enthalpies by 0.06 eV per atom and volumes by 1.7% on average. Its competing phases and elements may have used any of our builds. Put on one zero, their energies agreed within 0.13 meV per atom in nine of ten, but about one magnetic run in fifty ended in another state."}}, "run_times": {"relaxation_and_ground_state": ["The learned potential PET-MAD, first guess at the structure, which DFT may not use (16 atoms): 13 s on 4 vCPUs (Intel Xeon).", "r²SCAN+rVV10 single point, 2 runs (16 atoms, 32 k-points): 23 s and 33 s (spin-polarised) on 4 vCPUs (Intel Xeon).", "r²SCAN+rVV10 relaxation, 2 runs (16 atoms): 10 s (50 k-points, 6 steps) and 13 s (72 k-points, 2 steps) on 16 vCPUs (Intel Xeon).", "r²SCAN+rVV10 single point with band energies, 2 runs (16 atoms, 50 k-points): 10 s (bands at 18 k-points) and 15 s (bands at 44 k-points) on 16 vCPUs (Intel Xeon).", "r²SCAN+rVV10+SOC single point with band energies, 2 runs (16 atoms, 32 k-points): 11 s (bands at 8 k-points) and 26 s (with a search for the band edges over many further k-points) on 16 vCPUs (Intel Xeon).", "Together these used 27 vCPU-minutes."]}}